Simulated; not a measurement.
{"formula": "Na3CeSc3Se8", "space_group": "R-3m", "property": "Bader charges", "method": {"name": "r²SCAN+rVV10, with Bader's analysis of the density", "program": "our DFT code", "known_error": "In our tests on over 100 crystals, our DFT code's and VASP's mean charges of an element differed by 0.01 e in the median, and by about 0.3 e at most, in perchlorates, where our DFT code's match a calculation with all the electrons."}, "notes": ["Sites are numbered by element in the order of the structure's list, and are given only where an element's atoms differ by 0.05 e or more.", "A Bader charge is not an oxidation state: in a salt it's usually smaller, and in an alloy it also counts how the atoms share the space.", "Our own script averages the atoms' charges, and gives any maximum of the density on a bond between two like atoms of a non-metal or metalloid to those atoms.", "The remaining notes are on the crystal's structure and ground state.", "r²SCAN leaves the 4f electron of trivalent Ce at the Fermi level, which can make an insulator a metal. A partly filled 4f shell has several states in r²SCAN, and a calculation can end in one that is up to 0.1 eV per atom above the lowest."], "caution": "The crystal's structure or ground state is in some doubt; see the notes after the results.", "values": {"mean_charges_e": {"Na": 0.86, "Ce": 1.82, "Sc": 1.82, "Se": -1.23}, "charges_of_unlike_sites_e": {"Se1": -1.34, "Se2": -1.19}, "mean_basin_volumes_Å3": {"Na": 9.5, "Ce": 18.9, "Sc": 10.8, "Se": 36.2}}, "structure": {"cell": {"a": 7.909, "c": 20.458}, "sites": [["Na", "9d", 0.5, 0, 0.5], ["Ce", "3a", 0, 0, 0], ["Sc", "9e", 0.5, 0, 0], ["Se", "6c", 0, 0, 0.2596], ["Se", "18h", 0.1595, 0.8405, 0.5914]], "relaxed_in": "r²SCAN+rVV10", "starting_structure": "a calculated one from the Alexandria database"}, "ground_state": {"method": "r²SCAN+rVV10", "program": "our DFT code", "energy_above_hull_meV_per_atom": 46, "magnetic_order": "none"}, "notes_on_the_results": {"notes": ["The remaining notes are on the crystal's structure and ground state.", "At its size, the gap in r²SCAN+rVV10 is typically 20 to 40% too narrow, by our tests, and can be under half the real one.", "Its Ce comes out tetravalent, with no moment, which is doubtful in a compound without N, O, F or Cl: in our tests Ce was trivalent in all 30 such compounds that had a gap and a measured structure, though most of their formulas ask for that. So the real crystal, if it exists, may have moments on Ce, and then a narrower gap or none, whatever the method's usual error."]}, "run_times": {"this_property": ["Our DFT code, r²SCAN+rVV10 single point with Bader charges (15 atoms, 5×5×5 k-mesh): 51 s on 4 vCPUs (Intel Xeon)."]}}